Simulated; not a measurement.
{"formula": "Mn2PaTaO8", "space_group": "Imm2", "property": "magnetic ground state among collinear orders", "method": {"name": "r²SCAN+U (U = 1.7 eV on Mn)", "program": "dft", "known_error": "On oxides and halides with a U in our tests, it told rightly whether a magnet has a net moment or is an antiferromagnet in 158 of 184, missed measured ordered moments by 0.3 μB on average, and gave an order to 10 of 11 that really have none."}, "notes": ["The moments are spins alone, and a site's is that within a sphere whose radius is about 0.4 of its atom's shortest bond.", "A label such as Mn1 counts that element's sites, in the structure's order.", "The values with spin–orbit coupling rest on a further run, with no atom moved and the spins started along c. All the others leave it out.", "Few compounds of Pa have been made, so a missing competing phase is likelier than usual.", "In our tests on oxides, the gap in r²SCAN with a U missed measured ones by 0.5 eV on average, and was about as often too wide as too narrow.", "With a U, an order of the d orbitals can distort a crystal far more than it really does."], "caution": "Some of these results are doubtful; see the notes after them.", "structure": {"cell": {"a": 6.594, "b": 6.705, "c": 6.707}, "sites": [["Mn", "2a", 0, 0, 0], ["Mn", "2b", 0, 0.5, 0.254], ["Pa", "2a", 0, 0, 0.5026], ["Ta", "2b", 0, 0.5, 0.7447], ["O", "4c", 0.1961, 0, 0.1918], ["O", "4c", 0.3202, 0, 0.5258], ["O", "4d", 0, 0.2037, 0.8], ["O", "4d", 0, 0.3265, 0.4626]], "relaxed_in": "r²SCAN+U (U = 1.7 eV on Mn)", "starting_structure": "a calculated one from the Alexandria database"}, "values": {"magnetic_order": "ferromagnetic", "kind_of_order_is_decided_in_this_method": true, "net_moment_μB_per_formula_unit": 8.0, "magnetisation_T": 0.63, "site_moments_μB": {"Mn1": 3.14, "Mn2": 3.22, "Pa": 0.05, "Ta": 0.04, "O3": 0.03, "O4": -0.04}, "with_spin_orbit": {"sizes_of_spin_moments_μB": {"Mn": 3.18}, "net_spin_moment_μB_per_formula_unit": 8.0}, "without_it_on_the_same_k_points": {"sizes_of_spin_moments_μB": {"Mn": 3.18}, "net_spin_moment_μB_per_formula_unit": 8.0}, "list_of_orders": [{"order": "parallel spins", "energy_meV_per_magnetic_atom": 0}, {"order": "spins opposed in half of the Mn1–Mn2 pairs at 3.69 Å and all at 3.76 Å", "energy_meV_per_magnetic_atom": 2.5}, {"order": "spins opposed in half of the Mn1–Mn2 pairs at 3.69 Å and none at 3.76 Å", "energy_meV_per_magnetic_atom": 3.6}, {"order": "spins opposed in all of the Mn1–Mn2 pairs at 3.69 Å and half at 3.76 Å", "energy_meV_per_magnetic_atom": 6.0}]}, "ground_state": {"method": "r²SCAN+U", "program": "dft", "energy_above_hull_meV_per_atom": 230}, "notes_on_the_results": {"notes": ["By their coarse meshes of k-points, the list's energies can be several meV off.", "The crystal's relaxation began in space group I-4m2 with 12 atoms in the primitive cell, and didn't keep that symmetry.", "This is the lowest state found from ten collinear starts. The list's distances and energies, per Mn, are from rougher runs with fewer k-points, on the structure relaxed from parallel spins. With the two compared states relaxed and with the full k-points, the best other state lies 1.8 meV per Mn higher. The gap depends on the magnetic order: on the k-points of the final runs in r²SCAN+U, an order with opposed spins at +1.8 meV per Mn has a gap about 0.4 eV wider than the given order's. The list leaves out further states, from +7.1 up.", "The electrons with a U may settle in several states, and this is the lowest that a search found in this cell. The orbitals with a U have less symmetry than the starting structure, and the atoms were free to follow. A run that starts from free atoms' orbitals, with high parallel spins, ends instead in a metal. That lies 2 meV per atom above the lowest state that a search of the orbitals finds, with both on a starting guess that a learned potential had relaxed and DFT hadn't."]}}